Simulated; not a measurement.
{"formula": "FeGaAl", "space_group": "Pmmm", "property": "magnetic ground state among collinear orders", "method": {"name": "r²SCAN", "program": "dft", "known_error": "On metals of V to Ni other than oxides and halides in our tests, it told rightly whether a magnet has a net moment or is an antiferromagnet in 82 of 96, made strong magnets' net moments 14% too large on average, and gave moments to 13 of 22 that have no magnetic order."}, "notes": ["The moments are spins alone, and a site's is that within a sphere whose radius is about 0.4 of its atom's shortest bond.", "r²SCAN puts the magnetic metals Cr, Fe and Co too low in energy beside many of their compounds, so one that has been made can seem unstable, most of all where that element is among its competing phases.", "r²SCAN can give a metal moments that are too large, or that the real one lacks, and can choose the wrong order."], "caution": "Some of these results are doubtful; see the notes after them.", "values": {"magnetic_order": "antiferromagnetic", "kind_of_order_is_decided_in_this_method": true, "net_moment_μB_per_formula_unit": 0.0, "site_moments_μB": {"Fe": [1.92, -1.92]}, "list_of_orders": [{"order": "the ground state's order (spins opposed in none of the Fe–Fe pairs at 2.58 Å, all at 4.21 Å and all at 4.24 Å)", "energy_meV_per_magnetic_atom": -77}, {"order": "spins opposed in none of the Fe–Fe pairs at 2.58 Å, all at 4.21 Å and half at 4.24 Å", "energy_meV_per_magnetic_atom": -45}, {"order": "spins opposed in none of the Fe–Fe pairs at 2.58 Å, half at 4.21 Å and all at 4.24 Å", "energy_meV_per_magnetic_atom": -36}, {"order": "spins opposed in none of the Fe–Fe pairs at 2.58 Å, all at 4.21 Å and none at 4.24 Å", "energy_meV_per_magnetic_atom": -24}, {"order": "parallel spins", "energy_meV_per_magnetic_atom": 0}, {"order": "spins opposed in all of the Fe–Fe pairs at 2.58 Å, all at 4.21 Å and all at 4.24 Å", "energy_meV_per_magnetic_atom": 40}]}, "structure": {"cell": {"a": 2.6, "b": 4.205, "c": 4.24}, "sites": [["Fe", "1a", 0, 0, 0], ["Ga", "1f", 0.5, 0.5, 0], ["Al", "1d", 0.5, 0, 0.5]], "relaxed_in": "r²SCAN", "starting_structure": "a calculated one from the Alexandria database"}, "ground_state": {"method": "r²SCAN", "program": "dft", "energy_above_hull_meV_per_atom": 12}, "notes_on_the_results": {"notes": ["By their coarse meshes of k-points, the list's energies can be several meV off.", "Spins are parallel out to 2.60 Å, and opposed in all of the Fe–Fe pairs at 4.21 Å and in all at 4.24 Å. The spins form alternating (011) layers, 3.0 Å apart.", "This is the lowest state found from 16 collinear starts. The list's distances and energies, per Fe, are from rougher runs with fewer k-points, on the structure relaxed from parallel spins. With the two compared states relaxed and with the full k-points, this state lies 83 meV per Fe below parallel spins. The list leaves out further states, from −16.4 up."]}}